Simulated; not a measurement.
{"formula": "BiCuPdS3", "space_group": "P2_12_12_1", "property": "effective masses", "method": {"name": "r²SCAN without spin–orbit coupling or phonons, as the bare bands' conductivity masses, averaged over each edge's carriers at 300 K", "program": "The DFT code and BoltzTraP2 26.3.1"}, "notes": ["A carrier's mass is the harmonic mean over directions.", "The distance to the next band is the least at one k-point, among the states within 0.1 eV of the edge.", "Spin–orbit coupling on its heavy atoms can change the masses markedly.", "Coordinates of k are in the reciprocal axes of the conventional cell.", "The remaining notes are on the crystal's structure and ground state.", "r²SCAN puts Cu's and Ag's filled d levels too high, so such a compound's gap is typically 0.6 to 1.1 eV too narrow, and can close."], "caution": "Some of these results are doubtful; see the notes after them.", "values": {"electron_mass_mₑ": 0.65, "electron_masses_by_direction_mₑ": {"along a": 0.61, "along b": 0.62, "along c": 0.71}, "electron_density_of_states_mass_mₑ": 0.93, "effective_density_of_conduction_states_at_300_K_per_cm3": 2.2e+19, "conduction_bottom_at": "near k = (0.33, 0, 0)", "distance_to_the_next_conduction_band_eV": 0.38, "hole_mass_mₑ": 1.3, "hole_masses_by_direction_mₑ": {"along b": 1.0, "along c": 1.4, "along a": 1.8}, "hole_density_of_states_mass_mₑ": 3.3, "effective_density_of_valence_states_at_300_K_per_cm3": 1.5e+20, "valence_top_at": "near k = (0.21, 0, 0)", "distance_to_the_next_valence_band_eV": 0.0}, "structure": {"cell": {"a": 4.981, "b": 7.69, "c": 12.779}, "sites": [["Bi", "4a", 0.0724, 0.1201, 0.128], ["Cu", "4a", 0.0239, 0.1192, 0.4371], ["Pd", "4a", 0.0046, 0.6311, 0.7507], ["S", "4a", 0.2279, 0.6342, 0.9148], ["S", "4a", 0.2292, 0.1261, 0.9114], ["S", "4a", 0.2433, 0.3801, 0.7039]], "relaxed_in": "r²SCAN", "starting_structure": "a calculated one from the Open Quantum Materials Database"}, "ground_state": {"method": "r²SCAN", "program": "dft", "energy_above_hull_meV_per_atom": 0, "magnetic_order": "none"}, "notes_on_the_results": {"notes": ["HSE06 puts the valence top near k = (0.33, 0, 0), so the holes' masses may differ from these.", "The gap of these bands, 0.66 eV, is well under HSE06's with spin–orbit coupling, 1.13, so their edges may be other states than the real ones, or have other shapes.", "The remaining notes are on the crystal's structure and ground state.", "The ground state's band edges weren't searched for again with spin–orbit coupling, so its gap with that may be too wide."], "on_the_method": {"known_error": "These bands' gap is far from HSE06's, which our tests don't cover, and a light band's mass can then be off by a factor of two or more."}}, "run_times": {"this_property": ["r²SCAN single point with band energies, 6 runs (24 atoms, 48 k-points): from 26 s (bands at 32 k-points) to 2.8 min (bands at 320 k-points) on 16 vCPUs (AMD EPYC), summing to 10 min.", "BoltzTraP2, band interpolation and Boltzmann transport (24 atoms, 9 bands, 692 irreducible k-points): 17 s on 4 vCPUs (AMD EPYC).", "Together these used 2.7 vCPU-hours."]}}